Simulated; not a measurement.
{"material": "amorphous Ge₃₅Sb₃₄Se₃₁", "family": "selector and phase-change alloys", "design": {"base": "Ge", "second": "Sb", "second_percent": 34, "third": "Se", "third_percent": 31, "fourth": null, "fourth_percent": 0}, "nominal_atomic_percent": {"Ge": 35.0, "Sb": 34.0, "Se": 31.0}, "method": "One cell of this glass, which learned potentials quenched from the melt and DFT then relaxed. One cell's values scatter about the glass's. The melts were cooled under a load, which was chosen to bring six trial glasses near their measured densities. So fast a quench leaves more disorder than a real glass has, and the composition may really crystallise or unmix. VASP then calculated the cells in r²SCAN+rVV10 at one k-point, without spin. A cell counts as relaxed if no force is over 0.15 eV/Å. A learned potential proposes how the ions follow a strain or a field, and directions in which it slides are pinned. That can leave one cell's modulus a fifth too high. The moduli are Voigt's averages, an upper bound. Neighbours are counted within 0.4 Å of the sum of their covalent radii but not across four-membered rings, and their means are over the atoms. The mean bond length averages each kind of bond's median. The formation energy is from the elements' crystals and molecules, whose runs had their own cutoff and k-meshes, with no correction. The electrons' responses are plain r²SCAN's. The spectrum is of independent electrons on a finer mesh, with the empty bands raised by HSE06's shift. Tauc's line is fitted where α is 100,000 to 400,000 per cm. The index is at 1550 nm, from that spectrum alone. The index leaves out the defects' absorption, below the Tauc gap or under 0.25 eV in r²SCAN. A nearly gapless cell's index can be a fifth from the others'.", "check_against_measurements": {"summary": "Against measurements on chalcogenide films and glasses, this method's mean error, and its root-mean-square error in a change, were: density 3% low and 4% (32 cases, and 1 with no value); Young's modulus 14% low and 20% (32 cases); index 7% high and 11% (18 cases); dielectric constant κ 4% high and 24% (8 cases, and 2 with no value); Tauc gap 22% low and 29% (27 cases). Over amorphous materials of all sorts, they were 1% high and 2% for 50 bond lengths, and 1% high and 13% for 53 coordination numbers. Between like materials the Tauc gap did no better than predicting no change. There were too few cases to judge dielectric constant κ. No formation energy or thermal conductivity was compared.", "properties": {"density": {"bar": "met", "least_change_taken_as_resolved": "10%"}, "Young's modulus": {"bar": "missed, with an error in a change of 20%, against a bar of 13% and 44% for predicting no change", "least_change_taken_as_resolved": "22%"}, "refractive index": {"bar": "missed, with an error in a change of 11%, against a bar of 3.5% and 22% for predicting no change", "least_change_taken_as_resolved": "13%"}, "mean bond length": {"bar": "missed, with an error in a change of 2.7% among films, against a bar of 2% and 22% for predicting no change", "least_change_taken_as_resolved": "4%"}, "mean coordination number": {"bar": "missed, with an error in a change of 13% (15% among films), against a bar of 10% and 69% for predicting no change", "least_change_taken_as_resolved": "17%"}}, "failed": {"Tauc gap, between like materials": "an error in a change of 29%, against a bar of 9% and 24% for predicting no change"}}, "atoms_in_the_cell": {"Ge": 35, "Sb": 34, "Se": 31}, "density_g_per_cm3": 5.323, "youngs_modulus_gpa": 35.4, "mean_coordination": 3.04, "mean_bond_length_angstrom": 2.6, "formation_energy_ev_per_atom": -0.001, "refractive_index": 4.467, "tauc_gap_ev": 0.351, "bulk_modulus_gpa": 26.036, "shear_modulus_gpa": 13.9, "hse06_gap_between_levels_at_gamma_ev": 0.502, "failures": ["It gave no response to a field. Its ε∞ was very uneven or far too large, as a level in the gap can make it, and is left out."], "structure_from_the_learned_potential": {"cubic_cell_side_angstrom": 14.074, "positions_angstrom": {"Ge": [[2.164, 7.754, 4.459], [13.967, 1.43, 13.27], [0.752, 7.26, 0.863], [3.05, 11.525, 13.812], [1.736, 8.243, 6.846], [8.132, 9.058, 3.486], [4.352, 7.542, 13.376], [8.28, 4.523, 7.401], [10.182, 9.726, 10.384], [8.27, 10.275, 6.353], [8.129, 4.947, 4.935], [6.912, 10.496, 13.803], [10.604, 9.525, 6.002], [9.165, 11.844, 11.119], [6.429, 4.575, 1.089], [9.196, 6.656, 8.233], [8.208, 8.263, 9.949], [11.593, 3.612, 4.086], [11.436, 13.061, 0.701], [3.697, 5.811, 10.157], [8.054, 6.925, 12.007], [10.764, 7.116, 6.286], [6.078, 5.275, 3.524], [2.278, 2.168, 5.599], [13.686, 0.978, 7.226], [6.068, 5.863, 12.974], [7.021, 11.304, 8.185], [11.064, 12.47, 7.743], [3.001, 11.295, 11.33], [4.913, 3.89, 5.251], [4.652, 9.756, 0.281], [4.367, 7.081, 3.483], [5.863, 4.139, 7.573], [13.739, 8.528, 11.818], [4.588, 9.364, 2.66]], "Sb": [[13.685, 12.859, 13.395], [7.572, 12.294, 1.573], [11.916, 9.997, 8.336], [1.868, 11.367, 8.03], [0.111, 5.793, 12.764], [10.803, 13.254, 5.181], [11.223, 1.244, 2.161], [0.408, 10.904, 10.547], [0.343, 7.082, 8.826], [4.198, 0.932, 12.325], [6.585, 11.931, 11.659], [13.787, 7.341, 3.366], [0.49, 1.26, 3.759], [13.828, 4.538, 2.81], [11.913, 10.864, 4.061], [3.169, 6.198, 1.259], [8.772, 8.549, 13.99], [10.034, 5.191, 11.899], [6.39, 0.7, 6.977], [10.383, 1.916, 10.07], [5.932, 9.678, 9.951], [2.052, 2.919, 13.137], [8.747, 13.207, 8.897], [13.246, 6.117, 6.384], [1.137, 11.997, 1.594], [12.11, 5.239, 0.585], [2.956, 3.286, 1.753], [11.629, 2.568, 13.719], [10.22, 10.932, 1.718], [9.664, 2.206, 7.265], [10.269, 13.831, 12.507], [12.731, 3.637, 10.115], [8.333, 1.632, 1.856], [12.295, 3.322, 6.881]], "Se": [[5.244, 2.196, 8.81], [8.298, 12.455, 5.153], [8.174, 2.581, 4.495], [7.198, 7.518, 1.785], [7.104, 8.278, 5.594], [11.438, 9.237, 12.366], [2.6, 4.541, 5.524], [8.452, 3.454, 10.888], [13.952, 13.454, 5.444], [3.046, 7.753, 11.379], [2.382, 0.135, 2.409], [0.732, 9.411, 13.909], [2.596, 10.054, 3.794], [3.588, 9.445, 7.73], [0.172, 1.66, 10.87], [6.255, 10.854, 3.51], [2.663, 13.638, 10.78], [10.227, 5.919, 4.175], [5.142, 6.315, 8.323], [4.853, 4.32, 11.607], [4.532, 13.375, 0.25], [11.055, 6.185, 9.682], [7.984, 0.435, 13.357], [0.289, 10.118, 6.345], [5.348, 2.446, 0.941], [8.756, 4.068, 0.995], [1.692, 4.878, 9.274], [5.135, 12.558, 7.36], [4.576, 1.496, 4.937], [12.678, 13.747, 8.974], [1.864, 1.482, 7.842]]}}, "structure_relaxed_by_dft": {"cubic_cell_side_angstrom": 14.175, "positions_angstrom": {"Ge": [[2.197, 7.686, 4.519], [14.16, 1.433, 13.27], [0.689, 7.294, 0.877], [3.1, 11.587, 13.838], [1.906, 8.173, 6.969], [8.006, 9.324, 3.485], [4.334, 7.594, 13.475], [8.344, 4.593, 7.406], [10.24, 9.875, 10.468], [8.229, 10.413, 6.402], [8.177, 4.957, 4.931], [7.008, 10.549, 13.96], [10.55, 9.618, 6.144], [9.259, 12.004, 11.241], [6.465, 4.663, 1.116], [9.225, 6.676, 8.392], [8.272, 8.409, 10.009], [11.859, 3.537, 4.327], [11.55, 13.235, 0.852], [3.751, 5.787, 10.252], [8.061, 7.114, 12.121], [10.686, 7.208, 6.425], [6.073, 5.301, 3.572], [2.334, 1.978, 5.674], [13.768, 0.721, 7.014], [6.107, 5.977, 13.086], [7.039, 11.428, 8.28], [11.094, 12.607, 7.804], [3.145, 11.302, 11.337], [4.942, 3.852, 5.303], [4.706, 9.817, 0.293], [4.38, 7.128, 3.406], [5.924, 4.165, 7.619], [13.819, 8.661, 11.975], [4.49, 9.47, 2.68]], "Sb": [[13.763, 12.971, 13.522], [7.539, 12.505, 1.577], [11.944, 10.122, 8.411], [1.728, 11.418, 7.986], [0.103, 5.91, 12.759], [10.868, 13.306, 5.199], [11.35, 1.519, 2.011], [0.505, 10.984, 10.645], [0.526, 7.038, 9.021], [4.183, 0.936, 12.327], [6.67, 11.994, 11.799], [13.911, 7.184, 3.456], [0.478, 1.064, 3.898], [13.913, 4.415, 2.726], [11.865, 10.859, 4.15], [3.142, 6.196, 1.23], [8.871, 8.575, 0.052], [10.003, 5.322, 11.978], [6.494, 0.713, 7.108], [10.4, 1.945, 10.039], [5.968, 9.781, 10.057], [2.122, 2.982, 13.166], [8.795, 13.345, 8.971], [13.203, 6.369, 6.633], [1.22, 12.131, 1.558], [12.21, 5.322, 0.537], [3.038, 3.227, 1.706], [11.824, 2.719, 13.571], [10.213, 11.106, 1.775], [10.048, 2.479, 7.212], [10.424, 13.937, 12.687], [12.798, 3.578, 10.313], [8.441, 1.706, 1.868], [12.742, 3.541, 7.09]], "Se": [[5.32, 2.257, 8.897], [8.322, 12.6, 5.194], [8.027, 2.611, 4.489], [7.184, 7.616, 1.867], [7.079, 8.417, 5.592], [11.523, 9.433, 12.483], [2.589, 4.371, 5.549], [8.478, 3.598, 10.84], [0.088, 13.08, 5.249], [3.067, 7.769, 11.435], [2.403, 0.217, 2.344], [0.663, 9.504, 14.084], [2.411, 10.001, 3.751], [3.624, 9.657, 7.701], [0.266, 1.62, 10.841], [6.076, 11.066, 3.515], [2.689, 13.647, 10.815], [10.351, 5.89, 4.294], [5.166, 6.343, 8.392], [4.981, 4.359, 11.696], [4.57, 13.484, 0.145], [11.127, 6.243, 9.806], [8.078, 0.405, 13.513], [0.261, 9.899, 6.439], [5.462, 2.509, 0.844], [8.801, 4.159, 1.037], [1.813, 4.755, 9.3], [5.147, 12.754, 7.568], [4.657, 1.449, 4.994], [12.701, 13.909, 9.013], [1.887, 1.15, 7.825]]}}, "run_times": ["melt and quench on a learned NEP in LAMMPS, and an anneal on PET-MAD-S 1.6, 6 runs (100 atoms): 986 to 1,136 s each on 4 vCPUs (AMD EPYC).", "r²SCAN+rVV10 relaxation in VASP, 6 runs (100 atoms): 330 to 997 s each on 16 vCPUs (AMD EPYC, Intel Xeon).", "r²SCAN response to a field in VASP, 4 runs (100 atoms): 2,647 to 3,670 s each on 16 vCPUs (AMD EPYC).", "r²SCAN+rVV10 elastic constants in VASP, 6 runs (100 atoms): 804 to 1,261 s each on 16 vCPUs (AMD EPYC, Intel Xeon).", "HSE06 levels in VASP, 4 runs (100 atoms): 147 to 191 s each on 16 vCPUs (AMD EPYC, Intel Xeon).", "r²SCAN optical spectrum in VASP, 4 runs (100 atoms): 525 to 797 s each on 16 vCPUs (AMD EPYC, Intel Xeon).", "r²SCAN+rVV10 force constants in VASP, 2 runs (100 atoms): 482 to 731 s each on 16 vCPUs (AMD EPYC)."]}